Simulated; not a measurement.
{"formula": "CaTiF6", "space_group": "C2/m", "property": "orbital make-up of the electronic states", "method": {"name": "r²SCAN, with Löwdin's projections of the states", "program": "our DFT code", "known_error": "In our tests on 61 crystals, our DFT code and VASP agreed within 0.05 eV on a centre and 1 point on a share nine times in ten, but another choice of orbitals often changes a share by 10 to 60% of itself, and typically moves a centre by 0.1 eV, or by 0.3 for an early metal's d and 0.7 for a metal's p."}, "notes": ["Our DFT code projects the states on free atoms' orbitals, made orthogonal by Löwdin's method, and our own script averages over energy, so counts and shares are approximate.", "A shell's centre is the mean energy of the middle 80% of its filled states, over all its element's atoms, and its marks are the means around their 10% and 90% points. Its count includes its share of the bonds, so a formally empty shell has one too.", "What a shell has below the lowest energy that is counted, as in the 2s bands of N, O and F, is left out, so its count can be short.", "Energies are from the valence-band top, and states are counted down to −12 eV. A shell may have gaps between its marks, so its centre is a mean and needn't be a level. Weight in a distant band can pull a mark far out, and the centre too.", "The shares of the highest filled and the lowest empty state are means over any states that are degenerate with them. Those within 0.3 eV can differ, since a flatter band nearby can outweigh that state.", "The rest of the states lies in shells that aren't named, such as most elements' outer s, or in no orbital, as between the atoms. Most metals' empty p shells aren't projected on, so their neighbours' counts and shares take in part of that weight.", "The empty d shell of Ca is projected on for the shares, and not for the counts.", "The d shell of Ca is wide enough to take in part of the neighbours' states, so its weight in the filled states can be too high.", "The remaining notes are on the crystal's structure and ground state.", "The gap of a halide in r²SCAN is typically 25 to 35% too narrow, by our tests."], "values": {"filled_shells": {"Ti 3d": {"electrons_per_atom": 1.7, "centre_eV": -2.47, "lower_mark_eV": -3.1, "upper_mark_eV": -2.0}, "F 2p": {"electrons_per_atom": 5.6, "centre_eV": -1.28, "lower_mark_eV": -2.7, "upper_mark_eV": -0.2}}, "shares_within_0.3_eV_of_the_valence_band_top_percent": {"F 2p": 99}, "shares_within_0.3_eV_of_the_conduction_band_bottom_percent": {"Ti 3d": 81, "F 2p": 15, "Ca 3d": 1, "the rest": 3}, "shares_of_the_highest_filled_state_percent": {"F 2p": 100}, "shares_of_the_lowest_empty_state_percent": {"Ti 3d": 81, "F 2p": 12, "Ca 3d": 5, "the rest": 3}}, "structure": {"cell": {"a": 9.94, "b": 5.829, "c": 5.74, "beta": 125.23}, "sites": [["Ca", "2a", 0, 0, 0], ["Ti", "2d", 0, 0.5, 0.5], ["F", "4i", 0.2739, 0, 0.3363], ["F", "8j", 0.0311, 0.2731, 0.7572]], "relaxed_in": "r²SCAN", "starting_structure": "a calculated one from the Alexandria database"}, "ground_state": {"method": "r²SCAN", "program": "our DFT code", "energy_above_hull_meV_per_atom": 0, "magnetic_order": "none"}, "run_times": {"this_property": ["Our DFT code, r²SCAN single point with density of states, 2 runs (8 atoms, 6×6×6 k-mesh, 12×12×12 k-mesh for the density of states): 16 to 17 s each on 16 vCPUs (AMD EPYC).", "Of these, the runs added for the analysis of the shells (methods run: r²SCAN) used 4.5 vCPU-minutes.", "Of these, the runs added for the analysis of the band edges (methods run: r²SCAN) used 4.3 vCPU-minutes.", "A calculation may also rest on runs that weren't added for it."]}}